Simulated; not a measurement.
{"formula": "Rb2Ba2IrO6", "space_group": "C2/m", "property": "magnetic ground state among collinear orders", "method": {"name": "r²SCAN", "program": "dft", "known_error": "On insulators without a U in our tests, it told rightly whether a magnet has a net moment or is an antiferromagnet in 124 of 135, missed measured ordered moments by 0.4 μB on average, and gave an order to 9 of 22 that really have none. Its competing phases and elements may have used any of our builds. Put on one zero, their energies agreed within 0.13 meV per atom in nine of ten, but about one magnetic run in fifty ended in another state."}, "notes": ["The moments are spins alone, and a site's is that within a sphere whose radius is about 0.4 of its atom's shortest bond. That holds only a third to three quarters of a 4d or 5d ion's spin.", "A label such as O1 counts that element's sites, in the structure's order.", "The values with spin–orbit coupling rest on a further run, with no atom moved and the spins started along c. All the others leave it out.", "With spin–orbit coupling a gap in r²SCAN is usually too narrow, so it needn't be nearer the real one than the gap without.", "The magnetic orders were compared without spin–orbit coupling, which is strong on Ir, and can change which is lowest."], "caution": "Some of these results are doubtful; see the notes after them.", "values": {"magnetic_order": "antiferromagnetic", "kind_of_order_is_decided_in_this_method": true, "net_moment_μB_per_formula_unit": 0.0, "site_moments_μB": {"Ir": [1.19, -1.19], "O1": [0.17, -0.17], "O2": [0.18, -0.18]}, "with_spin_orbit": {"sizes_of_spin_moments_μB": {"Ir": 1.12, "O": 0.17}}, "without_it_on_the_same_k_points": {"sizes_of_spin_moments_μB": {"Ir": 1.19, "O": 0.18}}, "list_of_orders": [{"order": "the ground state's order (spins opposed in half of the Ir–Ir pairs at 6.27 Å and all at 6.75 Å)", "energy_meV_per_magnetic_atom": -11.4}, {"order": "spins opposed in all of the Ir–Ir pairs at 6.27 Å and all at 6.75 Å", "energy_meV_per_magnetic_atom": -9.7}, {"order": "spins opposed in half of the Ir–Ir pairs at 6.27 Å and none at 6.75 Å", "energy_meV_per_magnetic_atom": -8.4}, {"order": "spins opposed in all of the Ir–Ir pairs at 6.27 Å and none at 6.75 Å", "energy_meV_per_magnetic_atom": -5.8}, {"order": "parallel spins", "energy_meV_per_magnetic_atom": 0}]}, "structure": {"cell": {"a": 6.472, "b": 10.736, "c": 6.751, "beta": 104.88}, "sites": [["Rb", "4g", 0, 0.1589, 0], ["Ba", "4h", 0, 0.3386, 0.5], ["Ir", "2c", 0, 0, 0.5], ["O", "4i", 0.1954, 0, 0.3202], ["O", "8j", 0.1744, 0.1309, 0.6658]], "relaxed_in": "r²SCAN", "starting_structure": "a calculated one from the Alexandria database"}, "ground_state": {"method": "r²SCAN", "program": "dft", "energy_above_hull_meV_per_atom": 56}, "notes_on_the_results": {"notes": ["By their coarse meshes of k-points, the list's energies can be several meV off.", "Spins are opposed in half of the Ir–Ir pairs at 6.27 Å and in all at 6.47 Å. The spins form alternating (1 1 −1) layers, 4.7 Å apart. With its spins parallel, the net moment is 3.00 μB per formula unit, which counts the spin outside the spheres too.", "This is the lowest state found from seven collinear starts. The list's distances and energies, per Ir, are from rougher runs with fewer k-points, on the structure relaxed from parallel spins. With the full k-points, and relaxed only where that promised a gain, this state lies 11.4 meV per Ir below parallel spins. Relaxing this order promised next to no gain, so its structure is the one to which the parallel start relaxed. The list leaves out further states, from −3.8 up.", "Without a U, the gap in r²SCAN of a compound with moments on an open d shell can be several times too narrow."]}}